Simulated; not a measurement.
{"formula": "NaRuO2", "space_group": "C2/m", "property": "relaxed structure and formation energy", "method": {"name": "r²SCAN", "program": "dft", "known_error": "On oxides and halides in our tests, it missed measured formation enthalpies by 0.07 eV per atom and volumes by 1% on average. Its competing phases and elements may have used any of our builds. Put on one zero, their energies agreed within 0.13 meV per atom in nine of ten, but about one magnetic run in fifty ended in another state."}, "notes": ["A learned potential took the relaxation's first steps, and DFT finished it. No distortion of lower symmetry was looked for, except any that an order of spins or orbitals brings, so the crystal may be unstable against one.", "The hull is built from a list of measured and predicted phases of these elements, in the same method. Most of those were relaxed by a learned potential and then loosely by DFT, which in a few left the potential's cell as it was.", "In our tests the cohesive energies of 22 transition metals missed by 0.4 eV per atom on average, and a compound carries its elements' errors in proportion.", "The formation energy is relative to bcc Na, hcp Ru and O₂ molecules.", "Without a U, r²SCAN can turn an insulating oxide or halide with moments into a metal.", "The calculation leaves out spin–orbit coupling, which is strong on Ru, and can change or remove the moments, and with them the order and any gap.", "r²SCAN can give a metal moments that are too large, or that the real one lacks, and can choose the wrong order."], "caution": "Some of these results are doubtful; see the notes after them.", "values": {"formation_energy_eV_per_atom": -1.311, "energy_above_hull_meV_per_atom": 62, "cohesive_energy_eV_per_atom": 4.57, "band_gap_eV": 0.0, "states_at_fermi_level_per_eV_per_atom": 0.11, "unenhanced_sommerfeld_coefficient_mJ_per_K2_per_mol_of_atoms": 0.26, "density_g_per_cm3": 6.02, "volume_Å3_per_atom": 10.76, "magnetic_order": "ferromagnetic", "kind_of_order_is_decided_in_this_method": false, "net_moment_μB_per_formula_unit": 1.0, "dimensions_of_bonding": 3, "is_polar": false, "nearest_neighbours_Å": {"Ru–O": 2.07, "Na–O": 2.34}, "neighbours": {"Na": "6 O (4 at 2.34 and 2 at 2.39 Å) [NaO₆ octahedron, angles 79 to 101°]", "Ru": "6 O (4 at 2.07 and 2 at 2.10 Å) [RuO₆ octahedron, angles 82 to 98°]", "O": "3 Ru (2 at 2.07 and 1 at 2.10 Å) and 3 Na (2 at 2.34 and 1 at 2.39 Å)"}, "shortest_distances_of_other_pairs_Å": {"Na–Na": 2.98, "Ru–Ru": 2.98, "Na–Ru": 3.12}, "lowest_mixture_of_other_formulas": [{"formula": "Na2RuO3", "space_group": "C2/c", "share_of_atoms": 0.75, "formation_energy_eV_per_atom": -1.533, "structure_is_from": "the Materials Project"}, {"formula": "RuO2", "space_group": "P4_2/mnm", "share_of_atoms": 0.188, "formation_energy_eV_per_atom": -1.193, "structure_is_from": "the Materials Project"}, {"formula": "Ru", "share_of_atoms": 0.062}], "energy_above_that_mixture_meV_per_atom": 62}, "measured": ["Measured at an unlisted temperature, in space group R-3m: a = 3.018 Å and c = 16.493 Å (Shikano et al., Inorganic Chemistry 43, 1214, 2004; COD 4343904). The relaxed volume is 0.7% smaller. The relaxed crystal is less symmetric than the measured one: its cell's shape differs by strains of up to 6.3%, and its atoms are displaced by up to 0.01 Å.", "Measurements find no magnetic order, down to 0.05 K, by neutron diffraction, on a powder (Ortiz et al., Nature Physics, 2023).", "Measured on NaRuO2 (R-3m): volume 10.84 Å³/atom (diffraction)."], "structure": {"cell": {"a": 5.548, "b": 2.983, "c": 5.48, "beta": 108.26}, "sites": [["Na", "2a", 0, 0, 0], ["Ru", "2d", 0, 0.5, 0.5], ["O", "4i", 0.2377, 0, 0.7048]], "relaxed_in": "r²SCAN", "before_relaxation": {"source": "a measured one from the Crystallography Open Database", "space_group": "R-3m", "cell": {"a": 3.018, "c": 16.493}, "sites": [["Na", "3a", 0, 0, 0], ["Ru", "3b", 0, 0, 0.5], ["O", "6c", 0, 0, 0.235]]}}, "notes_on_the_results": {"notes": ["The states at the Fermi level are averaged over about 0.1 eV. Its bands overlap so little that this average may be what gives it most of them, so they and the Sommerfeld coefficient are only rough.", "The crystal's relaxation began in space group R-3m with 4 atoms in the primitive cell, and didn't keep that symmetry.", "Through its 6 O, Na shares edges with 6 Na and 6 Ru, and corners with 6 Ru. Through its 6 O, Ru shares edges with 6 Na and 6 Ru, and corners with 6 Na.", "Another structure of this formula, a measured one (COD 4343904) in space group R-3m, lies 10 meV per atom above the crystal.", "The magnetic order is undecided, since an order that lay near or below parallel spins in rougher runs has no final run on this structure.", "It has no gap, as the valence and conduction bands overlap, by at least 0.07 eV."]}, "run_times": {"relaxation_and_ground_state": ["r²SCAN single point, 8 runs: from 5 s (4 atoms, 784 k-points, light settings) to 11 s (8 atoms, 392 k-points, spin-polarised, light settings) on 4 vCPUs (AMD EPYC), summing to 63 s.", "r²SCAN single point, 9 runs (spin-polarised): from 11 s (16 atoms, 216 k-points, light settings) to 40 s (16 atoms, 1,568 k-points) on 16 vCPUs (AMD EPYC), summing to 2.9 min.", "r²SCAN relaxation (4 atoms, 864 k-points, spin-polarised, 8 steps): 17 s on 4 vCPUs (AMD EPYC).", "r²SCAN relaxation, 6 runs (spin-polarised): from 13 s (8 atoms, 225 k-points, 10 steps) to 78 s (16 atoms, 1,568 k-points, 7 steps) on 16 vCPUs (AMD EPYC), summing to 3.1 min.", "r²SCAN single point with band energies, 8 runs (4 atoms, 5,184 k-points, spin-polarised): from 14 s (bands at 30 k-points) to 27 s (bands at 1,352 k-points) on 16 vCPUs (AMD EPYC), summing to 2.6 min.", "Together these used 2.4 vCPU-hours."]}}